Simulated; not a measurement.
{"formula": "NbO(PO4)", "space_group": "P2_1/c", "property": "refractive index and optical absorption", "method": {"name": "r²SCAN by independent particles, moved to HSE06's gap, without excitons, local fields, phonons or spin–orbit coupling", "program": "dft", "known_error": "In our tests on 54 crystals with direct gaps over 1.2 eV, it missed the refractive index measured below the gap by 3% on average, while Abbe numbers were about a quarter too high, and absorption near the edge was often only half the measured."}, "notes": ["The onsets share the error of HSE06's gap. In our tests on 35 oxides of early transition metals to which it gave over 4 eV, HSE06's gap was always wider than the measured one, mostly an edge of absorption, by 1.0 eV on average.", "The remaining notes are on the crystal's structure and ground state.", "In a wide-gap oxide of Ti, V, Nb, Ta, Mo or W, the gap in r²SCAN is typically 0 to 15% below the measured edge of absorption, by our tests."], "structure": {"cell": {"a": 13.106, "b": 5.309, "c": 13.293, "beta": 120.21}, "sites": [["Nb", "4e", 0.0625, 0.2437, 0.1979], ["Nb", "4e", 0.4376, 0.7456, 0.1353], ["P", "4e", 0.1539, 0.7349, 0.091], ["P", "4e", 0.3461, 0.2381, 0.9378], ["O", "4e", 0.0085, 0.5367, 0.2394], ["O", "4e", 0.0819, 0.7363, 0.4583], ["O", "4e", 0.1193, 0.5594, 0.6482], ["O", "4e", 0.1354, 0.0261, 0.6263], ["O", "4e", 0.2148, 0.2484, 0.3442], ["O", "4e", 0.2848, 0.7311, 0.6291], ["O", "4e", 0.3722, 0.5224, 0.493], ["O", "4e", 0.3723, 0.0562, 0.5275], ["O", "4e", 0.4187, 0.2162, 0.378], ["O", "4e", 0.4975, 0.0329, 0.2328]], "relaxed_in": "r²SCAN", "starting_structure": "a measured one from the Crystallography Open Database"}, "values": {"refractive_index_at_long_wavelengths": 1.9, "electronic_permittivity": 3.6, "refractive_index_at_589_nm": 1.96, "refractive_index_at_589_nm_by_polarisation": {"perpendicular to the bc plane": 1.93, "along c": 1.95, "along b": 2.0}, "birefringence_at_long_wavelengths": 0.058, "birefringence_at_589_nm": 0.068, "abbe_number": 20, "onset_of_direct_absorption_at_1_per_μm_eV": 4.19, "onset_above_band_gap_eV": 0.08, "onset_of_direct_absorption_at_10_per_μm_eV": 4.68, "direct_absorption_at_589_nm_per_μm": 0, "efficiency_of_an_ideal_solar_cell_0.5_μm_thick_by_direct_absorption_percent": 0.0}, "ground_state": {"method": "r²SCAN", "program": "dft", "energy_above_hull_meV_per_atom": 0, "magnetic_order": "none"}, "notes_on_the_results": {"notes": ["Every transition is moved up by 1.01 eV, which makes the least direct gap 4.11 eV, as in HSE06. That is also its band gap.", "The transition across r²SCAN's least direct gap, at Γ, is weak: its Kane energy 2|p|²/m is 0.02 eV, as a mean over polarisations. Several states lie at each end, and the Kane energy is summed over those at one end. The first transition at that point whose mean Kane energy is 1 eV or more lies 0.57 eV higher.", "Some polarisation reaches 1 per μm at 4.15 eV, and at 4.54 eV all of them do, a spread of 0.39 eV. The first polarisation lies along b and the last nearly perpendicular to the bc plane, 90° apart.", "Up to 11 eV, the mean ε₂, smoothed by 0.1 eV, has peaks of 6.1 at 5.3 eV, 4.8 at 6.4 eV, 1.2 at 7.8 eV and 2.4 at 10.0 eV."]}, "run_times": {"this_property": ["HSE06 single point with band energies (56 atoms, 12 k-points, bands at 6 k-points): 40 s on 32 vCPUs (AMD EPYC).", "r²SCAN single point with independent-particle optics (56 atoms, 24 k-points, 12-point k-mesh for the optics, 401 bands, k·p interpolation between the k-points): 75 s on 16 vCPUs (AMD EPYC).", "r²SCAN single point with independent-particle optics (56 atoms, 24 k-points, 1 k-point for the optics, 128 empty bands): 41 s on 16 vCPUs (AMD EPYC).", "Together these used 52 vCPU-minutes."]}}